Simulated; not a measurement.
{"formula": "C10H8BCl2N2", "space_group": "P-1", "property": "relaxed structure and formation energy", "method": {"name": "r²SCAN+rVV10", "program": "dft", "known_error": "On molecular and organic crystals with hydrogen in our tests, none with a Hubbard U, it put 14 formation energies 0.1 eV per atom below their measured enthalpies, and made volumes 5% too small, on average. Its competing phases and elements may have used any of our builds. Put on one zero, their energies agreed within 0.13 meV per atom in nine of ten, but about one magnetic run in fifty ended in another state."}, "notes": ["The hull is built from a list of measured and predicted phases of these elements, in the same method. Most of those were relaxed by a learned potential and then loosely by DFT, which in a few left the potential's cell as it was.", "The formation energy leaves out zero-point energy, which matters with so much hydrogen.", "The cohesive energy is relative to free atoms, and not to free molecules.", "An organic compound can lie far above the hull and still keep, since its bonds change only over high barriers.", "The groups are judged by their atoms' distances, and leave out bonds to metals.", "A label such as C1 counts that element's sites, in the structure's order.", "The formation energy is relative to graphite, H₂ molecules, α-rhombohedral B, N₂ molecules and Cl₂ molecules.", "Our list of phases has no other structure of this formula, so none was compared."], "caution": "Some of these results are doubtful; see the notes after them.", "structure": {"cell": {"a": 6.831, "b": 8.61, "c": 9.281, "alpha": 68.48, "beta": 77.07, "gamma": 85.9}, "sites": [["C", "2i", 0.153, 0.2011, 0.3843], ["C", "2i", 0.1732, 0.3663, 0.3601], ["C", "2i", 0.1715, 0.1509, 0.2533], ["C", "2i", 0.2049, 0.2699, 0.1016], ["C", "2i", 0.2235, 0.4366, 0.0808], ["C", "2i", 0.2665, 0.5818, 0.9415], ["C", "2i", 0.2943, 0.6045, 0.7823], ["C", "2i", 0.33, 0.8713, 0.8752], ["C", "2i", 0.3421, 0.7623, 0.6691], ["C", "2i", 0.3608, 0.897, 0.7173], ["H", "2i", 0.1239, 0.1115, 0.5045], ["H", "2i", 0.1619, 0.4116, 0.4561], ["H", "2i", 0.1571, 0.0205, 0.2705], ["H", "2i", 0.2181, 0.2359, -0.0015], ["H", "2i", 0.278, 0.4986, 0.7494], ["H", "2i", 0.34, 0.9701, 0.9191], ["H", "2i", 0.3599, 0.7814, 0.5448], ["H", "2i", 0.3985, 1.0217, 0.6319], ["B", "2i", 0.2279, 0.6695, 0.1641], ["N", "2i", 0.2082, 0.4824, 0.2117], ["N", "2i", 0.284, 0.7172, 0.9857], ["Cl", "2i", 0.0221, 0.2333, 0.7754], ["Cl", "2i", 0.4138, 0.7346, 0.2511]], "relaxed_in": "r²SCAN+rVV10", "before_relaxation": {"source": "a measured one from the Crystallography Open Database", "space_group": "P-1", "cell": {"a": 6.899, "b": 8.749, "c": 9.278, "alpha": 68.82, "beta": 80.17, "gamma": 88.52}, "sites": [["C", "2i", 0.1459, 0.212, 0.3843], ["C", "2i", 0.1631, 0.3743, 0.3614], ["C", "2i", 0.1699, 0.1613, 0.2534], ["C", "2i", 0.2084, 0.2767, 0.1044], ["C", "2i", 0.224, 0.443, 0.0839], ["C", "2i", 0.2654, 0.5846, 0.9463], ["C", "2i", 0.2994, 0.6037, 0.7876], ["C", "2i", 0.3137, 0.8728, 0.8776], ["C", "2i", 0.3408, 0.7576, 0.6761], ["C", "2i", 0.3493, 0.8949, 0.7224], ["H", "2i", 0.1183, 0.1344, 0.4856], ["H", "2i", 0.1483, 0.4068, 0.4475], ["H", "2i", 0.1597, 0.0506, 0.2686], ["H", "2i", 0.2239, 0.245, 0.0177], ["H", "2i", 0.2939, 0.5131, 0.7582], ["H", "2i", 0.3181, 0.963, 0.9077], ["H", "2i", 0.3635, 0.7722, 0.5702], ["H", "2i", 0.3789, 0.9993, 0.6471], ["B", "2i", 0.2217, 0.6748, 0.1661], ["N", "2i", 0.2018, 0.489, 0.214], ["N", "2i", 0.272, 0.7213, 0.989], ["Cl", "2i", 0.0147, 0.2349, 0.775], ["Cl", "2i", 0.416, 0.7399, 0.2509]]}}, "values": {"formation_energy_eV_per_atom": -0.185, "energy_above_hull_meV_per_atom": 233, "cohesive_energy_eV_per_atom": 5.15, "band_gap_eV": 0.13, "gap_is_direct": false, "least_direct_gap_eV": 0.21, "density_g_per_cm3": 1.6, "volume_Å3_per_atom": 10.76, "magnetic_order": "none", "covalent_groups_of_non_metals_per_formula_unit": {"C10H8BCl2N2": 1}, "dimensions_of_bonding": 0, "is_polar": false, "nearest_neighbours_Å": {"C–H": 1.08, "C–N": 1.35, "C–C": 1.37, "B–N": 1.51, "B–Cl": 1.86}, "neighbours": {"C1, C3, C4, C7, C9 and C10": "1 H at 1.08 Å and 2 C at 1.37 to 1.41 Å (C–C–C 119 to 120°)", "C2 and C8": "1 H at 1.08 Å, 1 N at 1.35 Å and 1 C at 1.37 Å (N–C–C 121°)", "C5 and C6": "2 C at 1.39 to 1.42 Å and 1 N at 1.39 Å", "H1, H2, H3, H4, H5, H6, H7 and H8": "1 C at 1.08 Å", "B": "2 N at 1.51 and 1.52 Å (99° apart) and 2 Cl at 1.86 and 1.91 Å", "N1 and N2": "2 C at 1.35 to 1.39 Å and 1 B at 1.51 to 1.52 Å", "Cl1 and Cl2": "1 B at 1.86 to 1.91 Å"}, "lowest_mixture_of_other_formulas": [{"formula": "C", "share_of_atoms": 0.402}, {"formula": "NH4Cl", "space_group": "P-43m", "share_of_atoms": 0.261, "formation_energy_eV_per_atom": -0.706, "structure_is_from": "the Materials Project"}, {"formula": "CH4", "space_group": "I-43m", "share_of_atoms": 0.163, "formation_energy_eV_per_atom": -0.258, "structure_is_from": "the Materials Project"}, {"formula": "BNH3Cl3", "space_group": "Pbca", "share_of_atoms": 0.116, "formation_energy_eV_per_atom": -0.949, "structure_is_by_analogy": true}, {"formula": "BN", "space_group": "P6_3/mmc", "share_of_atoms": 0.058, "formation_energy_eV_per_atom": -1.409, "structure_is_from": "the Materials Project"}], "energy_above_that_mixture_meV_per_atom": 233}, "measured": ["Measured at 100 K: a = 6.899 Å, b = 8.749 Å, c = 9.278 Å, α = 68.82°, β = 80.17° and γ = 88.52° (Mansell et al., Chemical Communications, 2010; COD 7111665). The relaxed volume is 3.7% smaller. In the measured cell, the relaxed fractional coordinates put every atom but H within 0.12 Å of its measured place, and every H within 0.26 Å. A measured place of H is often rough, above all where it was found with X-rays, which hardly see H and put it too near the atom that it is bonded to.", "Measured: volume 11.18 Å³/atom (100 K, diffraction)."], "notes_on_the_results": {"notes": ["DFT reaches this structure both by itself and after a learned potential has taken the relaxation's first steps. No distortion of lower symmetry was looked for, except any that an order of spins or orbitals brings, so the crystal may be unstable against one.", "With a gap as narrow as this crystal's, r²SCAN+rVV10 can put the wrong valley lowest, as it does in Ge.", "The strongest bonds, judged by their lengths, form separate C₁₀H₈BN₂Cl₂ groups, and the shortest contact between those is H–H at 2.33 Å. Between atoms other than H it is C–C at 3.25 Å.", "No lower state came from starting with parallel spins.", "The band gap is indirect, from the zone-boundary point k = (0, 0.5, 0.5) to the zone-boundary point k = (0.5, 0, 0.5). The least direct gap lies at the zone-boundary point k = (0, 0.5, 0). Here k is in the reciprocal axes of the conventional cell.", "In r²SCAN+rVV10, a gap as narrow as this crystal's is often half the real one, or less."]}, "run_times": {"relaxation_and_ground_state": ["The learned potential PET-MAD, first guess at the structure, which DFT may not use (46 atoms): 20 s on 4 vCPUs (Intel Xeon).", "r²SCAN+rVV10 single point, 6 runs (46 atoms): from 9 s (30 k-points, spin-polarised, light settings) to 26 s (80 k-points, spin-polarised, light settings) on 16 vCPUs (AMD EPYC), summing to 81 s.", "r²SCAN+rVV10 relaxation, 7 runs (46 atoms): from 14 s (45 k-points, 2 steps) to 63 s (36 k-points, spin-polarised, 12 steps) on 16 vCPUs (AMD EPYC), summing to 3.9 min.", "r²SCAN+rVV10 single point with band energies, 3 runs (46 atoms, 45 k-points): from 15 s (bands at 30 k-points) to 22 s (bands at 185 k-points) on 16 vCPUs (AMD EPYC), summing to 58 s.", "Together these used 1.7 vCPU-hours."]}}